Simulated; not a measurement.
{"series": "Cu adatoms on Rh(111), with a quarter monolayer of an adsorbate", "what_changes": "the adsorbate", "about": "These values are gathered from the members' own records, and the series may have further members that aren't given here. A pair of members is compared in the methods that have both. The methods disagree on it if two put it in opposite orders, each by more than any stated margin, and it's otherwise too close to tell if one is within that margin. Signs are counted likewise. A percentage is null where the mean size is within the margin. Agreement between methods doesn't show that they're right.", "quantities": [{"quantity": "barrier for hopping, in the easiest direction, in eV", "methods_and_checks": [{"for": ["none"], "about": "Plane-wave PAW in the DFT code. Sites and paths were searched on a learned potential that was corrected to each member's first method, and were converged in every semilocal one, while any hybrid's values are single points. A barrier for hopping is the highest saddle on the lowest route that was found from the adatom's lowest site to a copy of it, less that site's energy. On flat faces, mostly of metals, r²SCAN+rVV10's barriers have a median error of 26% against 87 measurements, which misses our mark of 20%."}, {"for": ["C", "N", "O", "S", "I"], "about": "Plane-wave PAW in the DFT code. Sites and paths were searched on a learned potential that was corrected to each member's first method, and were converged in every semilocal one, while any hybrid's values are single points. A barrier for hopping is the highest saddle on the lowest route that was found from the adatom's lowest site to a copy of it, less that site's energy. On flat faces, mostly of metals, r²SCAN+rVV10's barriers have a median error of 26% against 87 measurements, which misses our mark of 20%. No strained, capped, alloyed or partly covered metal was among them."}], "members": [{"member": "none", "note": "Its own record lists a doubt.", "PBEsol": 0.121, "r²SCAN+rVV10": 0.12, "RPBE": 0.101}, {"member": "C", "note": "Its own record lists a doubt.", "PBEsol": 0.443, "r²SCAN+rVV10": 0.391, "RPBE": 0.334}, {"member": "N", "note": "Its own record lists a doubt.", "PBEsol": 0.269, "r²SCAN+rVV10": 0.254, "RPBE": 0.142}, {"member": "O", "note": "Its own record lists a doubt.", "PBEsol": 0.496, "r²SCAN+rVV10": 0.489, "RPBE": 0.414}, {"member": "S", "note": "Its own record lists a doubt.", "PBEsol": 0.261, "RPBE": 0.215}, {"member": "I", "note": "Its own record lists a doubt.", "PBEsol": 0.238, "r²SCAN+rVV10": 0.133}]}, {"quantity": "adsorption energy, in eV", "methods_and_checks": ["Plane-wave PAW in the DFT code. Sites and paths were searched on a learned potential that was corrected to each member's first method, and were converged in every semilocal one, while any hybrid's values are single points. An adsorption energy is from the clean slab and the free atom, and is negative where the atom binds. Against 26 measured adsorption energies of metal atoms, nearly all on metals, r²SCAN+rVV10's median error is 26% (0.53 eV; always guessing the measured median gives 15%), and it binds too strongly in 21. That misses our mark of 10%."], "members": [{"member": "none", "note": "Its own record lists a doubt.", "PBEsol": -3.428, "r²SCAN+rVV10": -3.449, "RPBE": -2.582}, {"member": "C", "note": "Its own record lists a doubt.", "PBEsol": -3.586, "r²SCAN+rVV10": -3.58, "RPBE": -2.66}, {"member": "N", "note": "Its own record lists a doubt.", "PBEsol": -3.257, "r²SCAN+rVV10": -3.296, "RPBE": -2.329}, {"member": "O", "note": "Its own record lists a doubt.", "PBEsol": -3.217, "r²SCAN+rVV10": -3.188, "RPBE": -2.394}, {"member": "S", "note": "Its own record lists a doubt.", "PBEsol": -3.373, "r²SCAN+rVV10": -3.445, "RPBE": -2.44}, {"member": "Cl", "note": "Its own record lists a doubt, and the adatom is only metastable on the surface.", "PBEsol": -3.216, "r²SCAN+rVV10": -3.432, "RPBE": -2.627}, {"member": "I", "note": "Its own record lists a doubt.", "PBEsol": -3.403, "r²SCAN+rVV10": -3.325, "RPBE": -2.257}], "agreement": {"margin": 0.02, "all methods": {"on_each_member's_sign": {"agree": 7, "disagree": 0}, "on_each_pair's_order": {"agree": 11, "disagree": 8, "too_close_to_tell": 2}}, "r²SCAN+rVV10 against PBEsol": {"on_each_member's_sign": {"agree": 7, "disagree": 0}, "on_each_pair's_order": {"agree": 14, "disagree": 3, "too_close_to_tell": 4}, "mean_difference": -0.0336, "mean_absolute_difference_as_percent_of_the_mean_size": 2.0, "mean_absolute_difference_in_changes_between_members_as_percent_of_their_mean_size": 67.3}, "RPBE against PBEsol": {"on_each_member's_sign": {"agree": 7, "disagree": 0}, "on_each_pair's_order": {"agree": 12, "disagree": 8, "too_close_to_tell": 1}, "mean_difference": 0.884, "mean_absolute_difference_as_percent_of_the_mean_size": 26.4, "mean_absolute_difference_in_changes_between_members_as_percent_of_their_mean_size": 117.6}}}]}